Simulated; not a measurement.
{"formula": "CrMn22C6", "space_group": "Fm-3m", "property": "relaxed structure and formation energy", "method": {"name": "r²SCAN", "program": "dft", "known_error": "On magnetic metals in our tests, it missed measured formation enthalpies by 0.08 eV per atom and volumes by 2% on average. Its competing phases and elements may have used any of our builds. Put on one zero, their energies agreed within 0.13 meV per atom in nine of ten, but about one magnetic run in fifty ended in another state."}, "notes": ["A learned potential took the relaxation's first steps, and DFT finished it. No distortion of lower symmetry was looked for, except any that an order of spins or orbitals brings, so the crystal may be unstable against one.", "The hull is built from a list of measured and predicted phases of these elements, in the same method. Most of those were relaxed by a learned potential and then loosely by DFT, which in a few left the potential's cell as it was.", "In our tests the cohesive energies of 22 transition metals missed by 0.4 eV per atom on average, and a compound carries its elements' errors in proportion.", "The states at the Fermi level are averaged over about 0.1 eV.", "A label such as Mn1 counts that element's sites, in the structure's order.", "Our list of phases has no other structure of this formula, so none was compared.", "r²SCAN puts the magnetic metals Cr, Fe and Co too low in energy beside many of their compounds, so one that has been made can seem unstable, most of all where that element is among its competing phases. In our tests, the formation energies of CoSb, Co₂P, Zr₂Co, HfCo₂, FeGe, FeSi and Cr₃Si lay about 0.1 to 0.2 eV per atom above measured ones, but those of Pt's alloys with Cr or Fe (CrPt₃, FePt, FePt₃ and Fe₃Pt) lay about as far below.", "A non-collinear magnetic order, of which none was calculated, may be lower.", "r²SCAN can give a metal moments that are too large, or that the real one lacks, and can choose the wrong order.", "r²SCAN's large moments on Mn made several metals' volumes over 5% too large in our tests."], "caution": "Some of these results are doubtful; see the notes after them.", "values": {"formation_energy_eV_per_atom": 0.038, "energy_above_hull_meV_per_atom": 111, "cohesive_energy_eV_per_atom": 4.11, "band_gap_eV": 0.0, "states_at_fermi_level_per_eV_per_atom": 0.53, "unenhanced_sommerfeld_coefficient_mJ_per_K2_per_mol_of_atoms": 1.25, "density_g_per_cm3": 7.27, "volume_Å3_per_atom": 10.49, "magnetic_order": "antiferromagnetic", "kind_of_order_is_decided_in_this_method": false, "net_moment_μB_per_formula_unit": 0.0, "dimensions_of_bonding": 3, "is_polar": false, "nearest_neighbours_Å": {"Mn–C": 2.05, "Mn–Mn": 2.43, "Cr–Mn": 2.56}, "neighbours": {"Cr": "12 Mn at 2.56 Å [cuboctahedron]", "Mn1": "16 Mn (4 at 2.46 and 12 at 2.93 Å)", "Mn2": "3 C at 2.05 Å and 10 Mn (1 at 2.46, 3 at 2.50 and 6 at 2.66 Å)", "Mn3": "2 C at 2.19 Å (159° apart), 11 Mn at 2.43 to 2.93 Å and 1 Cr at 2.56 Å", "C": "8 Mn (4 at 2.05 and 4 at 2.19 Å) [CMn₈ square antiprism]"}, "lowest_mixture_of_other_formulas": [{"formula": "Mn4C", "space_group": "Pm-3m", "share_of_atoms": 0.862, "formation_energy_eV_per_atom": -0.076, "structure_is_from": "our own calculations"}, {"formula": "Mn2C", "space_group": "Pnnm", "share_of_atoms": 0.103, "formation_energy_eV_per_atom": -0.077, "structure_is_by_analogy": true}, {"formula": "Cr", "share_of_atoms": 0.035}], "energy_above_that_mixture_meV_per_atom": 111}, "structure": {"cell": {"a": 10.677}, "sites": [["Cr", "4a", 0, 0, 0], ["Mn", "8c", 0.25, 0.25, 0.25], ["Mn", "32f", 0.383, 0.383, 0.383], ["Mn", "48h", 0, 0.1694, 0.1694], ["C", "24e", 0.2848, 0, 0]], "relaxed_in": "r²SCAN", "before_relaxation": {"source": "a calculated one from the Alexandria database", "space_group": "Fm-3m", "cell": {"a": 10.414}, "sites": [["Cr", "4a", 0, 0, 0], ["Mn", "8c", 0.25, 0.25, 0.25], ["Mn", "32f", 0.3822, 0.3822, 0.3822], ["Mn", "48h", 0, 0.1676, 0.1676], ["C", "24e", 0.2749, 0, 0]]}}, "notes_on_the_results": {"notes": ["Through its 3 C, Mn2 shares edges with 3 Mn, and corners with 15 Mn (Mn–C–Mn 78 to 142°). Through its 2 C, Mn3 shares corners with 14 Mn (Mn–C–Mn 72 to 142°). That count leaves out Cr.", "The formation energy is relative to antiferromagnetic bcc Cr, antiferromagnetic δ-Mn (lower in r²SCAN than its usual form) and graphite.", "The magnetic order is undecided, since the lowest states are too close to rank with confidence.", "In its magnetic order, a distortion strains the crystal by up to 1.5% and shifts atoms by up to 0.08 Å, which is averaged out in the structure that is given."]}, "run_times": {"relaxation_and_ground_state": ["The learned potential PET-OMat, first guess at the structure, which DFT may not use (29 atoms): 10 s on 4 vCPUs (Intel Xeon).", "r²SCAN single point, with its SCF unconverged (29 atoms, 4×4×4 k-mesh, spin-polarised): 6.8 min on 4 vCPUs (Intel Xeon).", "r²SCAN single point, 2 runs (29 atoms, spin-polarised): 5.1 min (4×4×4 k-mesh) and 6.8 min (6×6×6 k-mesh, light settings) on 16 vCPUs (Intel Xeon).", "r²SCAN relaxation, 14 runs (spin-polarised): from 17 s (29 atoms, 5×5×5 k-mesh, 7 steps) to 17 min (29 atoms, 5×5×5 k-mesh, 10 steps) on 16 vCPUs, summing to 63 min.", "r²SCAN single point, 109 runs (spin-polarised): from 10 s to 13 min (both of those: 29 atoms, 6×6×6 k-mesh, light settings) on 16 vCPUs, summing to 4.7 h.", "r²SCAN single point with band energies (58 atoms, 196 k-points, bands at 48 k-points, spin-polarised): 4.2 min on 16 vCPUs (Intel Xeon).", "Together these used 97 vCPU-hours."]}}